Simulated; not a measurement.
{"formula": "ScCu2Al2", "space_group": "I4/mmm", "property": "Bader charges", "method": {"name": "r²SCAN, with Bader's analysis of the density", "program": "our DFT code", "known_error": "In our tests on over 100 crystals, our DFT code's and VASP's mean charges of an element differed by 0.01 e in the median, and by about 0.3 e at most, in perchlorates, where our DFT code's match a calculation with all the electrons."}, "notes": ["A Bader charge is not an oxidation state: in a salt it's usually smaller, and in an alloy it also counts how the atoms share the space.", "Our own script averages the atoms' charges, and gives any maximum of the density on a bond between two like atoms of a non-metal or metalloid to those atoms.", "Electrons between the atoms, as in an electride, count as an atom's unless the density has a maximum there."], "values": {"mean_charges_e": {"Sc": 1.62, "Cu": -2.14, "Al": 1.33}, "mean_basin_volumes_Å3": {"Sc": 12.3, "Cu": 23.9, "Al": 9.7}}, "structure": {"cell": {"a": 3.927, "c": 10.318}, "sites": [["Sc", "2a", 0, 0, 0], ["Cu", "4e", 0, 0, 0.3888], ["Al", "4d", 0, 0.5, 0.25]], "relaxed_in": "r²SCAN", "starting_structure": "a calculated one from the Alexandria database"}, "ground_state": {"method": "r²SCAN", "program": "our DFT code", "energy_above_hull_meV_per_atom": 91, "magnetic_order": "none"}, "run_times": {"this_property": ["Our DFT code, r²SCAN single point with Bader charges (5 atoms, 1,125 k-points): 13 s on 4 vCPUs (AMD EPYC)."]}}